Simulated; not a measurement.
{"formula": "Mg(ClO4)2·2H2O", "space_group": "C2/m", "property": "refractive index and optical absorption", "method": {"name": "r²SCAN+rVV10 by independent particles, moved to HSE06's gap, without excitons, local fields, phonons or spin–orbit coupling", "program": "dft", "known_error": "In our tests on 54 crystals with direct gaps over 1.2 eV, it missed the refractive index measured below the gap by 3% on average, while Abbe numbers were about a quarter too high, and absorption near the edge was often only half the measured."}, "notes": ["Local fields would lower the index and the absorption most for light polarised perpendicular to its chains.", "The onsets share the error of HSE06's gap. In our tests on 19 crystals other than halides to which it gave over 6 eV, HSE06 missed the measured gap, mostly an edge of absorption, by 0.65 eV on average, and was usually too narrow.", "The remaining notes are on the crystal's structure and ground state.", "The gap in r²SCAN+rVV10 is typically 20 to 30% too narrow, by our tests."], "values": {"refractive_index_at_long_wavelengths": 1.56, "electronic_permittivity": 2.43, "refractive_index_at_589_nm": 1.57, "refractive_index_at_589_nm_by_polarisation": {"at 41° from a": 1.56, "along b": 1.57, "at 23° from c": 1.58}, "birefringence_at_long_wavelengths": 0.019, "birefringence_at_589_nm": 0.019, "abbe_number": 80, "onset_of_direct_absorption_at_1_per_μm_eV": 8.64, "onset_above_band_gap_eV": 0.81, "onset_of_direct_absorption_at_10_per_μm_eV": 9.31, "direct_absorption_at_589_nm_per_μm": 0, "efficiency_of_an_ideal_solar_cell_0.5_μm_thick_by_direct_absorption_percent": 0.0}, "structure": {"cell": {"a": 13.952, "b": 5.232, "c": 5.235, "beta": 108.26}, "sites": [["Mg", "2a", 0, 0, 0], ["H", "8j", 0.1539, 0.1484, 0.8249], ["Cl", "4i", 0.3754, 0, 0.6743], ["O", "4i", 0.1207, 0, 0.8675], ["O", "4i", 0.3243, 0, 0.8736], ["O", "4i", 0.3062, 0, 0.4061], ["O", "8j", 0.0598, 0.2756, 0.2922]], "relaxed_in": "r²SCAN+rVV10", "starting_structure": "a measured one from the Crystallography Open Database"}, "ground_state": {"method": "r²SCAN+rVV10", "program": "dft", "energy_above_hull_meV_per_atom": 48, "magnetic_order": "none"}, "notes_on_the_results": {"notes": ["Every transition is moved up by 1.37 eV, which makes the least direct gap 7.86 eV, as in HSE06. The band gap in HSE06 is 7.83 eV, and without phonons nothing is absorbed between the two.", "The transition across r²SCAN+rVV10's least direct gap, at Γ, is forbidden or nearly so: its Kane energy 2|p|²/m is under 0.01 eV. The first transition at that point whose mean Kane energy is 1 eV or more lies 0.75 eV higher.", "Direct absorption that is under 1 per μm, but can still matter in a thick piece, begins at the least direct gap of 7.86 eV.", "Some polarisation reaches 1 per μm at 8.60 eV, and at 8.86 eV all of them do, a spread of 0.25 eV. The first polarisation lies at 48° from c and the last at 27° from a, 87° apart.", "Up to 15 eV, the mean ε₂, smoothed, has peaks of 3.7 at 10.2 eV and 3.3 at 12.6 eV.", "The remaining notes are on the crystal's structure and ground state.", "Its volume ends 6% smaller than in the measured structure from which it began. The calculation leaves out thermal and zero-point expansion."]}, "run_times": {"this_property": ["HSE06 single point with band energies (17 atoms, 32 k-points, bands at 5 k-points): 15 s on 16 vCPUs (AMD EPYC).", "r²SCAN+rVV10 single point with independent-particle optics (17 atoms, 120 k-points, 46 empty bands): 3.2 min on 4 vCPUs (AMD EPYC).", "r²SCAN+rVV10 single point with independent-particle optics (17 atoms, 120 k-points, 1 k-point for the optics, 32 empty bands): 9 s on 16 vCPUs (AMD EPYC).", "Together these used 19 vCPU-minutes."]}}